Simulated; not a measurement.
{"material": "amorphous SiO₂/largely crystalline HfO₂ with an oxide layer of 75% Tm and 25% Po", "family": "dipole layers between amorphous silica and largely crystalline hafnia", "design": {"dopant": "Po", "codopant": "Tm", "share": 75}, "added_cations_1e14_per_cm2": {"Po": 1.81, "Tm": 5.44}, "method": "Learned potentials made this structure. NEP89 quenched the two films, and PET-MAD relaxed them, and then, with every mass set to 25 u, melted the middle of the stack at 5000 K, held it at 3200 K for 4.5 ps, cooled it to 1400 K in 9 ps and then to 100 K, and relaxed it. r²SCAN in our DFT code at 500 eV (PAW, Γ point, dipole correction) then relaxed it for up to 12 steps, towards 0.12 eV/Å. Atoms tagged 0 stayed where the potentials put them, and those tagged 2 moved as one body. The undoped stacks' and crystalline oxides' values were calculated beforehand in our DFT code, with the same PAW files. A threshold shift is the vacuum step of a blank, which is the same stack with a layer of HfO₂, less this stack's. The learned potential is poor for open 4f shells, so it melted Lu in place of Tm, and only the DFT relaxation tells the two apart. There Tm is trivalent, with its 4f electrons held in the core, so their levels are left out of the gap.", "check_against_measurements": "This method missed its check: for six elements, differences between mean shifts were 0.32 V off, where 0.25 was allowed and predicting no change gives 0.44. That supports a large change's direction, and not its size. The other quantities are unchecked. No measured shift was compared for Po. No measured shift was compared for Tm.", "limits": "There is no silicon channel, gate metal or fixed charge, and the layer was put at the interface by hand. The potentials have no explicit long-range electrostatics. PET-MAD's energies favour large dipoles more than r²SCAN's do, so it probably exaggerates differences between layers. The slab's free faces can set its gap. The melt's height is fixed by an assumed volume for each oxide, which the added thickness mostly repeats.", "note": "This is one small glass. Its step scatters from glass to glass by 0.6 to 1.2 V, depending on the layer, so only the mean of many is a prediction. A state's shares are as our DFT code divides it among the atoms, and another division would give other shares.", "caution": "Some of these results are doubtful; see the notes after them.", "zero_of_the_shifts": "The blank only adds HfO₂ to HfO₂, which should shift nothing, yet its vacuum step lies 0.26 ± 0.05 V from that of the stack with no layer, for an unknown cause. So the zero of these shifts is unsure by about that much, and those from the blank were mostly more negative than the measured ones.", "threshold_shift_of_all_cells_V": {"mean": -0.529, "standard_error": 0.073, "cells": 125, "mean_from_the_stack_with_no_layer": -0.262}, "r2SCAN": {"vacuum_step_hafnia_less_silica_eV": -1.351, "slab_gap_eV": 2.522, "highest_filled_state_shares": {"O": 0.95, "Si": 0.02, "Hf": 0.0, "Po": 0.0, "Tm": 0.02}, "lowest_empty_state_shares": {"O": 0.47, "Si": 0.03, "Hf": 0.04, "Po": 0.46, "Tm": 0.01}, "threshold_shift_V": -0.351, "largest_force_left_eV_per_angstrom": 0.079, "dopants": {"Po": {"effective_coordination_number": 4.07, "oxygen_bond_angstrom": 2.125, "share_of_its_oxygens_on_Si": 0.33, "share_of_its_oxygens_on_Hf": 0.67}, "Tm": {"effective_coordination_number": 5.03, "oxygen_bond_angstrom": 2.223, "share_of_its_oxygens_on_Si": 0.59, "share_of_its_oxygens_on_Hf": 0.56}}, "Si_O_Si_bridges": 36, "oxygens_on_one_Si": 24, "O_O_bonds": 0}, "structure_from_the_learned_potentials": {"cell_angstrom": [10.5, 10.5, 29.0], "elements": "O O O O O Si Si Si Si O Si Si O O O O O O O O Si Si O O Si Si O O O O Si O O Si Si O O Si O O Si Si Si Si O Si O O O O O O Si Si O O O Si O O O O O Si O O O O O Si O O Hf O Hf Hf Hf Hf O O O O O O O O O O O Hf O O O O O O O O O O O O O O Hf Hf Hf O O O O O Hf Hf Hf O O O O O Hf Hf Hf Hf Hf Hf O Hf O Hf Hf O O O O O Hf Hf O O Hf O O O Po O Tm O O Tm Tm O Tm Tm O O O O Tm O O O Po O O", "tags": "011010011110010011100101011000111100001111111011100001110000000000111001221111211121211221222121121212211212212121211212122122221122111121222112111111111111111111111", "positions_angstrom": [[1.5, 6.109, 8.603], [9.051, 6.454, 14.795], [9.652, 2.272, 11.889], [9.453, 1.032, 5.276], [4.959, 10.415, 13.47], [4.208, 8.184, 6.281], [9.647, 2.476, 6.071], [5.59, 8.374, 16.404], [9.369, 0.762, 11.416], [2.605, 6.071, 12.527], [7.875, 4.746, 9.518], [3.072, 6.487, 8.47], [7.533, 4.379, 7.972], [0.501, 3.239, 14.64], [8.498, 3.562, 5.657], [2.8, 2.696, 7.595], [2.315, 1.554, 9.926], [10.243, 5.495, 12.615], [0.088, 10.231, 11.845], [9.347, 2.106, 7.634], [7.524, 4.675, 6.386], [9.431, 6.754, 13.225], [7.769, 8.031, 7.715], [5.634, 3.127, 16.236], [6.704, 9.218, 7.745], [10.49, 6.576, 8.95], [4.067, 5.064, 19.094], [3.265, 4.152, 5.511], [8.193, 6.123, 6.001], [9.105, 8.671, 5.475], [2.992, 2.454, 11.096], [7.282, 3.341, 10.245], [9.147, 0.568, 9.809], [7.102, 2.403, 16.145], [9.963, 10.041, 5.787], [0.976, 9.902, 5.268], [5.645, 8.907, 6.56], [2.952, 1.328, 8.46], [6.184, 0.975, 10.546], [1.941, 3.511, 11.608], [4.02, 5.744, 13.345], [3.715, 10.322, 12.457], [6.019, 2.55, 10.922], [6.995, 5.919, 12.113], [9.406, 5.354, 9.359], [2.338, 2.895, 6.038], [4.464, 3.01, 10.601], [3.434, 6.907, 9.979], [7.076, 5.815, 10.478], [3.351, 7.867, 7.634], [0.69, 3.065, 5.906], [9.98, 10.101, 7.41], [4.397, 5.188, 6.149], [5.2, 10.402, 9.856], [5.949, 9.159, 9.188], [5.424, 6.071, 12.579], [5.934, 4.643, 5.946], [2.359, 10.478, 5.883], [3.961, 5.355, 7.717], [3.424, 9.337, 5.461], [2.252, 0.192, 7.515], [2.692, 1.472, 5.288], [4.458, 0.77, 8.723], [8.807, 7.499, 6.608], [10.143, 7.243, 7.471], [4.354, 6.725, 5.534], [6.124, 2.589, 12.544], [8.014, 7.217, 12.52], [7.678, 4.722, 12.914], [9.003, 0.622, 8.191], [7.481, 0.161, 7.761], [0.206, 7.543, 10.214], [4.192, 5.023, 23.303], [5.342, 3.272, 23.728], [3.675, 10.142, 19.814], [2.283, 7.094, 15.755], [1.636, 2.752, 16.276], [8.505, 7.747, 16.4], [0.092, 3.282, 23.732], [9.0, 9.298, 14.992], [3.846, 6.726, 14.608], [1.564, 3.165, 20.028], [2.9, 3.279, 23.679], [6.809, 8.535, 17.504], [5.663, 5.023, 21.914], [8.885, 8.142, 18.509], [6.96, 6.634, 20.045], [5.662, 8.525, 21.912], [0.089, 10.28, 23.727], [7.895, 1.586, 19.513], [8.147, 10.279, 23.677], [8.189, 8.529, 21.72], [5.664, 1.526, 21.909], [7.329, 1.732, 17.577], [2.898, 10.276, 23.675], [10.42, 5.876, 19.233], [2.029, 9.116, 15.585], [2.942, 1.531, 21.72], [9.409, 2.939, 19.463], [2.94, 8.53, 21.715], [6.62, 8.06, 15.174], [5.34, 10.275, 23.724], [5.337, 6.773, 23.727], [1.238, 1.172, 17.447], [1.352, 4.517, 13.189], [1.528, 10.281, 22.202], [0.482, 1.494, 19.369], [8.191, 5.027, 21.722], [0.088, 6.778, 23.728], [8.356, 3.33, 15.569], [8.146, 6.782, 23.678], [3.3, 1.438, 12.392], [6.781, 3.275, 22.202], [3.056, 10.425, 16.745], [1.531, 3.282, 22.204], [4.994, 8.562, 19.497], [2.853, 9.088, 18.313], [8.192, 1.531, 21.721], [6.695, 3.298, 19.844], [8.15, 3.279, 23.679], [1.856, 4.781, 18.933], [4.19, 8.524, 23.3], [9.441, 8.528, 23.305], [3.866, 7.018, 18.874], [6.777, 6.775, 22.203], [9.444, 5.028, 23.306], [2.896, 6.78, 23.671], [4.196, 1.525, 23.303], [6.735, 10.426, 20.094], [9.73, 4.839, 15.946], [6.779, 10.276, 22.202], [0.412, 8.53, 21.915], [9.44, 0.317, 19.314], [0.424, 4.066, 17.361], [0.086, 7.538, 16.704], [1.163, 5.621, 15.051], [9.444, 1.53, 23.307], [7.155, 8.52, 19.526], [0.414, 1.534, 21.916], [2.941, 5.025, 21.718], [1.526, 6.779, 22.199], [0.186, 7.88, 13.221], [2.921, 3.634, 17.458], [0.412, 5.029, 21.913], [0.394, 9.798, 13.864], [3.699, 4.173, 13.778], [2.019, 7.706, 11.229], [2.202, 6.486, 17.643], [4.144, 9.816, 10.964], [7.034, 9.889, 13.948], [4.865, 3.164, 18.333], [4.538, 7.28, 16.96], [4.744, 2.237, 14.199], [8.165, 2.754, 13.268], [4.037, 1.047, 18.488], [4.85, 9.794, 16.196], [8.434, 5.726, 17.197], [1.678, 10.476, 20.108], [8.408, 4.976, 19.47], [2.137, 6.725, 20.03], [3.051, 1.522, 15.445], [8.147, 0.337, 12.454], [0.452, 7.802, 18.752], [2.447, 9.359, 12.785], [6.915, 1.387, 14.857]]}, "structure_after_r2SCAN": {"cell_angstrom": [10.5, 10.5, 29.0], "elements": "O O O O O Si Si Si Si O Si Si O O O O O O O O Si Si O O Si Si O O O O Si O O Si Si O O Si O O Si Si Si Si O Si O O O O O O Si Si O O O Si O O O O O Si O O O O O Si O O Hf O Hf Hf Hf Hf O O O O O O O O O O O Hf O O O O O O O O O O O O O O Hf Hf Hf O O O O O Hf Hf Hf O O O O O Hf Hf Hf Hf Hf Hf O Hf O Hf Hf O O O O O Hf Hf O O Hf O O O Po O Tm O O Tm Tm O Tm Tm O O O O Tm O O O Po O O", "tags": "011010011110010011100101011000111100001111111011100001110000000000111001221111211121211221222121121212211212212121211212122122221122111121222112111111111111111111111", "positions_angstrom": [[1.5, 6.109, 8.603], [9.348, 6.67, 14.69], [9.912, 2.423, 11.718], [9.453, 1.032, 5.276], [5.188, 10.617, 13.429], [4.208, 8.184, 6.281], [9.647, 2.476, 6.071], [5.959, 8.611, 16.316], [9.606, 0.895, 11.336], [2.856, 6.327, 12.49], [7.973, 4.78, 9.476], [3.072, 6.487, 8.47], [7.533, 4.379, 7.972], [0.906, 3.479, 14.601], [8.498, 3.562, 5.657], [2.8, 2.696, 7.595], [2.388, 1.62, 9.947], [10.493, 5.614, 12.582], [0.358, 10.406, 11.779], [9.347, 2.106, 7.634], [7.524, 4.675, 6.386], [9.686, 6.916, 13.104], [7.769, 8.031, 7.715], [6.071, 3.397, 16.181], [6.704, 9.218, 7.745], [10.52, 6.614, 8.95], [4.503, 5.414, 18.978], [3.265, 4.152, 5.511], [8.193, 6.123, 6.001], [9.105, 8.671, 5.475], [3.154, 2.552, 11.046], [7.458, 3.383, 10.237], [9.236, 0.576, 9.788], [7.533, 2.669, 16.036], [9.963, 10.041, 5.787], [0.976, 9.902, 5.268], [5.645, 8.907, 6.56], [2.952, 1.328, 8.46], [6.304, 1.01, 10.473], [2.202, 3.708, 11.539], [4.293, 6.014, 13.259], [3.906, 10.486, 12.479], [6.172, 2.589, 10.853], [7.206, 6.107, 11.999], [9.497, 5.352, 9.336], [2.338, 2.895, 6.038], [4.629, 3.051, 10.509], [3.456, 6.939, 9.96], [7.195, 5.904, 10.377], [3.351, 7.867, 7.634], [0.69, 3.065, 5.906], [9.98, 10.101, 7.41], [4.397, 5.188, 6.149], [5.27, 10.448, 9.835], [5.967, 9.164, 9.193], [5.654, 6.364, 12.452], [5.934, 4.643, 5.946], [2.359, 10.478, 5.883], [3.961, 5.355, 7.717], [3.424, 9.337, 5.461], [2.252, 0.192, 7.515], [2.692, 1.472, 5.288], [4.458, 0.77, 8.723], [8.807, 7.499, 6.608], [10.143, 7.243, 7.471], [4.354, 6.725, 5.534], [6.34, 2.683, 12.455], [8.286, 7.354, 12.368], [7.827, 4.897, 12.82], [9.003, 0.622, 8.191], [7.481, 0.161, 7.761], [0.254, 7.617, 10.187], [4.784, 5.32, 23.206], [5.934, 3.569, 23.631], [4.227, 10.482, 19.734], [2.63, 7.391, 15.669], [2.065, 3.044, 16.235], [8.873, 7.974, 16.299], [0.684, 3.579, 23.635], [9.288, 9.529, 14.879], [4.177, 7.006, 14.515], [2.116, 3.477, 19.93], [3.492, 3.576, 23.582], [7.187, 8.701, 17.412], [6.255, 5.32, 21.817], [9.324, 8.492, 18.361], [7.516, 6.928, 19.964], [6.254, 8.822, 21.814], [0.681, 10.578, 23.63], [8.43, 1.866, 19.388], [8.739, 10.576, 23.58], [8.781, 8.826, 21.623], [6.255, 1.823, 21.812], [7.89, 1.992, 17.438], [3.489, 10.573, 23.577], [10.851, 6.2, 19.126], [2.417, 9.415, 15.578], [3.533, 1.828, 21.622], [9.934, 3.226, 19.398], [3.532, 8.827, 21.618], [6.953, 8.256, 15.079], [5.931, 10.572, 23.627], [5.929, 7.07, 23.63], [1.728, 1.475, 17.424], [1.677, 4.734, 13.12], [2.12, 10.578, 22.104], [1.006, 1.789, 19.348], [8.782, 5.324, 21.625], [0.68, 7.075, 23.631], [8.754, 3.586, 15.402], [8.738, 7.079, 23.58], [3.469, 1.589, 12.375], [7.373, 3.572, 22.105], [3.481, 10.707, 16.679], [2.123, 3.579, 22.106], [5.478, 8.855, 19.408], [3.334, 9.408, 18.274], [8.784, 1.828, 21.624], [7.228, 3.589, 19.712], [8.741, 3.576, 23.582], [2.274, 5.107, 18.836], [4.782, 8.821, 23.203], [10.032, 8.825, 23.208], [4.266, 7.363, 18.805], [7.369, 7.072, 22.106], [10.035, 5.325, 23.209], [3.488, 7.077, 23.573], [4.787, 1.822, 23.206], [7.263, 10.725, 19.988], [10.139, 5.082, 15.826], [7.37, 10.574, 22.105], [1.004, 8.827, 21.818], [9.977, 0.6, 19.228], [0.843, 4.367, 17.277], [0.47, 7.828, 16.556], [1.513, 5.892, 14.969], [10.036, 1.828, 23.209], [7.605, 8.804, 19.416], [1.005, 1.831, 21.818], [3.533, 5.322, 21.62], [2.118, 7.076, 22.102], [0.422, 8.063, 13.087], [3.364, 3.97, 17.356], [1.004, 5.326, 21.816], [0.631, 9.965, 13.765], [4.009, 4.438, 13.706], [2.106, 7.914, 11.16], [2.576, 6.828, 17.563], [4.248, 9.899, 10.99], [7.268, 10.131, 13.925], [5.306, 3.512, 18.255], [4.867, 7.564, 16.858], [5.072, 2.516, 14.165], [8.436, 2.952, 13.098], [4.544, 1.37, 18.397], [5.299, 10.075, 16.12], [8.865, 5.972, 17.117], [2.234, 10.789, 20.031], [8.875, 5.24, 19.366], [2.566, 7.038, 19.945], [3.441, 1.795, 15.385], [8.428, 0.531, 12.432], [0.861, 8.1, 18.601], [2.651, 9.513, 12.846], [7.248, 1.66, 14.761]]}, "notes_on_the_results": {"known_limit": "Where our DFT code holds a lanthanide's 4f shell in the core, it uses pslibrary's PAW files with an added f projector. That projector was set by agreement with VASP, so a repeat in VASP isn't wholly independent. "}, "run_times": ["melt and quench of 2 cells with the learned potential PET-MAD, 64 runs (165 atoms): 2,279 to 7,648 s each on 4 vCPUs (AMD EPYC, Intel Xeon).", "r²SCAN relaxation in our DFT code, 127 runs (165 atoms): 363 to 1,879 s each on 16 vCPUs (AMD EPYC, Intel Xeon).", "HSE06 single point in our DFT code, 4 runs (165 atoms): 775 to 1,304 s each on 16 vCPUs (AMD EPYC, Intel Xeon)."]}